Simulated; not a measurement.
{"formula": "Ba2CoWO6", "space_group": "Fm-3m", "property": "the electronic and static permittivities, Born charges and optical vibrations at Γ", "method": {"name": "the dielectric response, starting from the crystal as relaxed in PBE0", "program": "Our DFT code for the ground state", "in_general": "Perturbation theory gives the electronic permittivity and, except in most magnets, the Born charges. Where it can't take the ground state's functional, another stands in. Harmonic vibrations give the ions' part. Against measurements, r²SCAN's electronic permittivity was typically 5% off (HSE06's 2%), at worst 31% high or 66% low, and the top frequency 3%. Across 120 crystals, r²SCAN's static permittivity was typically 4% off below 20, and 21% above. Our DFT code gives the electrons' response and force constants. A repeat uses VASP. Our own scripts take slopes where runs give only forces or Berry phases, impose symmetry and sum rules, find the modes, and apply Gonze and Lee's formulas."}, "structure": {"cell": {"a": 8.106}, "sites": [["Ba", "8c", 0.25, 0.25, 0.25], ["Co", "4a", 0, 0, 0], ["W", "4b", 0.5, 0.5, 0.5], ["O", "24e", 0.2633, 0, 0]], "relaxed_in": "PBE0", "starting_structure": "a measured one from the Crystallography Open Database"}, "values": {"electronic_permittivity": null, "static_permittivity": null, "refractive_index": null, "birefringence": null, "lowest_optical_vibration_at_Γ_in_cm⁻¹": null, "highest_vibration_at_Γ_without_the_longitudinal_shift_in_cm⁻¹": null, "highest_vibration_at_Γ_with_the_longitudinal_shift_in_cm⁻¹": null}, "notes_on_the_results": {"notes": ["Permittivity: no result. Its electrons found their state only from a start with a U, so the response's own runs could settle in another."]}}